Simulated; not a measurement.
{"formula": "NbFe4Cu", "space_group": "F-43m", "property": "magnetic ground state among collinear orders", "method": {"name": "r²SCAN", "program": "dft", "known_error": "On metals of V to Ni other than oxides and halides in our tests, it told rightly whether a magnet has a net moment or is an antiferromagnet in 82 of 96, made strong magnets' net moments 14% too large on average, and gave moments to 13 of 22 that have no magnetic order. Its competing phases and elements may have used any of our builds. Put on one zero, their energies agreed within 0.13 meV per atom in nine of ten, but about one magnetic run in fifty ended in another state."}, "notes": ["The moments are spins alone, and a site's is that within a sphere whose radius is about 0.4 of its atom's shortest bond.", "Moments that are too large can reverse the polarisation's sign, as they do in iron.", "r²SCAN puts the magnetic metals Cr, Fe and Co too low in energy beside many of their compounds, so one that has been made can seem unstable, most of all where that element is among its competing phases.", "In our tests r²SCAN made most magnetic metals' net moments too large, a few by over half. A weak moment can be several times too large, and even a large one may not be real."], "caution": "Some of these results are doubtful; see the notes after them.", "structure": {"cell": {"a": 6.726}, "sites": [["Nb", "4a", 0, 0, 0], ["Fe", "16e", 0.6249, 0.6249, 0.6249], ["Cu", "4c", 0.25, 0.25, 0.25]], "relaxed_in": "r²SCAN", "starting_structure": "a calculated one from the Alexandria database"}, "values": {"magnetic_order": "ferrimagnetic", "kind_of_order_is_decided_in_this_method": true, "net_moment_μB_per_formula_unit": 7.61, "magnetisation_T": 1.17, "site_moments_μB": {"Nb": -1.02, "Fe": 2.35}, "spin_polarisation_at_fermi_level_percent": -61, "list_of_orders": [{"order": "the ground state's order (spins opposed in none of the Fe–Fe pairs at 2.38 Å and all of the Fe–Nb pairs at 2.79 Å)", "energy_meV_per_magnetic_atom": 0}, {"order": "spins opposed in 1/4 of the Fe–Fe pairs at 2.38 Å and 3/4 of the Fe–Nb pairs at 2.79 Å (0.4 μB on Nb)", "energy_meV_per_magnetic_atom": 107}, {"order": "spins opposed in 1/3 of the Fe–Fe pairs at 2.38 Å (no moment on Nb)", "energy_meV_per_magnetic_atom": 152}]}, "ground_state": {"method": "r²SCAN", "program": "dft", "energy_above_hull_meV_per_atom": 108}, "notes_on_the_results": {"notes": ["By their coarse meshes of k-points, the list's energies can be several meV off.", "The polarisation is averaged over about 0.1 eV, and is negative since it favours the minority spin.", "This is the lowest state found from 16 collinear starts. The list's distances and energies, per Fe, are from rougher runs with fewer k-points, on the structure relaxed from parallel spins. Some spins of a parallel start turned over by themselves, so there is no relaxed parallel state to compare with. The list leaves out further states, from +206 up."]}}